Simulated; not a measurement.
{"formula": "YFe", "space_group": "R-3m", "property": "electric field gradients and quadrupole couplings", "method": {"name": "r²SCAN+rVV10", "program": "dft", "known_error": "In our tests on 74 crystals, none a known magnet or with a U, 83 quadrupole couplings lay typically 10% from the measured ones, but small ones can be far off, and in four salts with nearly degenerate d orbitals Fe's Mössbauer splittings were mostly 1.6 to 3 times too large."}, "notes": ["The gradients are for atoms at rest. Vzz is the tensor's principal value of largest size.", "The gradients are those of the magnetic state, whose order, uneven filling of the orbitals or slight distortion can give a site a gradient or an asymmetry that the structure's symmetry forbids. Where it makes a site's atoms differ, the largest is given.", "The remaining notes are on the crystal's structure and ground state.", "r²SCAN puts the magnetic metals Cr, Fe and Co too low in energy beside many of their compounds, so one that has been made can seem unstable, most of all where that element is among its competing phases.", "r²SCAN+rVV10 can give a metal moments that are too large, or that the real one lacks, and can choose the wrong order."], "caution": "Some of these results are doubtful; see the notes after them.", "values": {"sites": {"Y": {"Vzz_1e21_V_per_m2": 2.03, "asymmetry": 0.0}, "Fe": {"Vzz_1e21_V_per_m2": 5.58, "asymmetry": 0.0, "Vzz_axis": "along c"}}}, "structure": {"cell": {"a": 4.003, "c": 19.921}, "sites": [["Y", "6c", 0, 0, 0.0911], ["Fe", "6c", 0, 0, 0.3249]], "relaxed_in": "r²SCAN+rVV10", "starting_structure": "a calculated one, made by putting other elements into a structure from the Materials Project or the Crystallography Open Database and relaxing it with the learned potential PET-OMat"}, "ground_state": {"method": "r²SCAN+rVV10", "program": "dft", "energy_above_hull_meV_per_atom": 170, "magnetic_order": "ferromagnetic"}, "notes_on_the_results": {"notes": ["By Löwdin's projections, Fe's d orbitals hold 6.88 electrons, and dxy + dx²−y² − (dxz + dyz)/2 − dz² is +0.12, with z along the axis of Vzz. These counts move charge from anions to cations, so they compare only between sites with like neighbours, and to about 0.03 electron. A positive imbalance makes Vzz more positive, but uneven p orbitals, which aren't counted, often outweigh it.", "At Y, a coarser mesh of k-points may change the gradient by up to a quarter, or by 0.04 × 10²¹ V/m² where it is small.", "The remaining notes are on the crystal's structure and ground state.", "Another structure of this formula, one built by analogy in space group Pnma, lies 35 meV per atom below the crystal."]}, "run_times": {"this_property": ["r²SCAN+rVV10 single point with electric field gradients, 2 runs (4 atoms, spin-polarised): 44 s (4,000 k-points) and 91 s (10,976 k-points) on 16 vCPUs (AMD EPYC).", "r²SCAN+rVV10 single point (4 atoms, 2,704 k-points, spin-polarised): 39 s on 16 vCPUs (AMD EPYC).", "Together these used 46 vCPU-minutes."]}}